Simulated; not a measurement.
{"formula": "Zr6MnCu", "space_group": "I4/mmm", "property": "electric field gradients and quadrupole couplings", "method": {"name": "r²SCAN", "program": "dft", "known_error": "In our tests on 74 crystals, none a known magnet or with a U, 83 quadrupole couplings lay typically 10% from the measured ones, but small ones can be far off, and in four salts with nearly degenerate d orbitals Fe's Mössbauer splittings were mostly 1.6 to 3 times too large."}, "notes": ["The gradients are for atoms at rest. Vzz is the tensor's principal value of largest size. A coupling is the size of eQVzz/h, for the isotope's tabulated quadrupole moment Q (Stone, IAEA, INDC(NDS)-0833, 2021). A site's number counts its element's sites in the structure's order.", "The gradients are those of the magnetic state, whose order, uneven filling of the orbitals or slight distortion can give a site a gradient or an asymmetry that the structure's symmetry forbids. Where it makes a site's atoms differ, the largest is given. An NQR line leaves out the hyperfine field of that order, which would split it.", "The remaining notes are on the crystal's structure and ground state.", "r²SCAN can give a metal moments that are too large, or that the real one lacks, and can choose the wrong order."], "caution": "Some of these results are doubtful; see the notes after them.", "structure": {"cell": {"a": 4.685, "c": 14.938}, "sites": [["Zr", "4e", 0, 0, 0.2474], ["Zr", "8g", 0, 0.5, 0.1089], ["Mn", "2a", 0, 0, 0], ["Cu", "2b", 0, 0, 0.5]], "relaxed_in": "r²SCAN", "starting_structure": "a calculated one from the Alexandria database"}, "values": {"sites": {"Zr1": {"Vzz_1e21_V_per_m2": 0.58, "asymmetry": 0.0, "isotope": "91Zr", "quadrupole_coupling_size_MHz": 2.47, "highest_NQR_line_MHz": 0.742}, "Zr2": {"Vzz_1e21_V_per_m2": -1.94, "asymmetry": 0.29, "isotope": "91Zr", "quadrupole_coupling_size_MHz": 8.28, "highest_NQR_line_MHz": 2.44}, "Mn": {"Vzz_1e21_V_per_m2": 2.56, "asymmetry": 0.0, "isotope": "55Mn", "quadrupole_coupling_size_MHz": 20.4, "highest_NQR_line_MHz": 6.12}, "Cu": {"Vzz_1e21_V_per_m2": -2.06, "asymmetry": 0.0, "Vzz_axis": "along c", "isotope": "63Cu", "quadrupole_coupling_size_MHz": 10.9, "highest_NQR_line_MHz": 5.47}}}, "ground_state": {"method": "r²SCAN", "program": "dft", "energy_above_hull_meV_per_atom": 89, "magnetic_order": "ferromagnetic"}, "notes_on_the_results": {"notes": ["By Löwdin's projections, Cu's d orbitals hold 9.66 electrons, and dxy + dx²−y² − (dxz + dyz)/2 − dz² is −0.02, with z along the axis of Vzz. These counts move charge from anions to cations, so they compare only between sites with like neighbours, and to about 0.03 electron. A positive imbalance makes Vzz more positive, but uneven p orbitals, which aren't counted, often outweigh it.", "At Zr1, Zr2 and Mn, a coarser mesh of k-points may change the gradient by up to a quarter, or by 0.04 × 10²¹ V/m² where it is small."]}, "run_times": {"this_property": ["r²SCAN single point with electric field gradients, 2 runs (8 atoms, spin-polarised): 28 s (1,125 k-points) and 57 s (2,700 k-points) on 16 vCPUs (AMD EPYC).", "r²SCAN single point (8 atoms, 576 k-points, spin-polarised): 55 s on 4 vCPUs (AMD EPYC).", "Together these used 26 vCPU-minutes."]}}